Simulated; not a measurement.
{"material": "amorphous Zr₆₄Al₁₇Sr₁₄La₅ oxynitride with 38% N", "nominal_atomic_percent": {"Al": 6.88, "La": 2.02, "N": 22.62, "O": 36.9, "Sr": 5.67, "Zr": 25.9}, "how_its_cells_were_made": "The learned potential PET-MAD-S 1.6 cooled 6 melts of about 102 atoms (starting temperature 3800 to 4200 K) at 84 to 93 K/ps, with its pressure corrected to DFT's, to 45% of their starting temperature, and then to 300 K in a few ps. VASP, in r²SCAN+rVV10 without spin, then relaxed each glass's atoms and volume at 0 K. Springs kept the hot anions from pairing. So fast a quench leaves more disorder than a real glass has, and the composition may really crystallise or unmix.", "cell": "Number 6 of 6. One cell's values scatter about the glass's.", "atoms_in_the_cell": {"Al": 7, "La": 2, "N": 23, "O": 37, "Sr": 6, "Zr": 26}, "structure": {"method": "A learned potential's quench, last relaxed in r²SCAN+rVV10 by our DFT code.", "cubic_cell_side_angstrom": 11.124, "positions_angstrom": {"Al": [[1.84, 8.37, 2.34], [5.16, 2.18, 7.71], [0.25, 3.25, 5.36], [9.32, 7.67, 9.23], [1.49, 4.06, 10.61], [0.47, 3.26, 2.55], [6.08, 7.77, 9.68]], "La": [[1.16, 6.58, 8.34], [10.58, 1.44, 0.52]], "N": [[6.45, 2.46, 2.85], [8.36, 8.46, 1.64], [7.85, 3.87, 8.5], [10.06, 3.38, 6.58], [10.38, 10.13, 5.97], [0.21, 4.01, 0.91], [7.07, 6.88, 6.84], [1.44, 9.88, 1.33], [4.95, 6.39, 9.19], [10.8, 7.66, 10.39], [2.66, 10.68, 5.25], [4.82, 3.97, 7.42], [8.36, 1.98, 0.06], [5.08, 5.91, 5.03], [3.4, 3.96, 10.43], [1.06, 0.94, 7.57], [2.5, 8.02, 4.07], [8.08, 8.8, 4.79], [9.04, 9.16, 8.14], [0.28, 7.27, 2.39], [5.65, 8.28, 3.34], [2.67, 5.13, 3.83], [0.33, 10.06, 3.58]], "O": [[8.9, 5.53, 0.58], [0.07, 4.32, 3.96], [1.69, 5.89, 10.93], [2.74, 8.12, 9.98], [0.52, 4.48, 9.1], [3.72, 1.17, 7.81], [6.46, 1.29, 6.99], [9.67, 1.33, 8.48], [5.6, 7.71, 0.27], [0.7, 1.6, 4.75], [7.24, 5.88, 2.87], [7.77, 7.38, 10.04], [0.29, 7.41, 5.8], [1.0, 9.26, 8.23], [4.58, 5.56, 1.57], [6.46, 4.04, 0.05], [4.21, 2.44, 5.06], [10.33, 10.31, 11.02], [9.1, 10.8, 2.63], [2.66, 10.91, 10.15], [4.71, 8.67, 6.37], [2.92, 6.09, 6.85], [8.37, 1.14, 5.21], [6.57, 10.85, 1.29], [1.8, 2.08, 2.27], [7.38, 3.56, 5.66], [1.25, 2.26, 10.12], [5.36, 2.13, 9.48], [3.21, 7.7, 1.52], [4.38, 1.44, 0.66], [8.94, 6.1, 5.13], [10.23, 2.09, 2.81], [9.74, 6.52, 7.9], [5.96, 10.88, 4.54], [5.84, 9.42, 9.15], [3.77, 10.63, 2.8], [1.72, 3.44, 6.36]], "Sr": [[3.49, 9.83, 8.16], [6.82, 9.96, 6.87], [8.57, 4.0, 3.48], [3.94, 3.35, 2.21], [7.92, 10.21, 10.47], [4.37, 9.85, 0.63]], "Zr": [[1.96, 0.19, 2.95], [9.38, 8.12, 6.23], [10.92, 6.12, 0.7], [3.64, 4.46, 5.7], [3.36, 1.71, 10.09], [10.29, 9.28, 1.83], [8.33, 2.3, 7.12], [6.26, 1.87, 4.74], [8.35, 5.26, 6.96], [4.34, 9.56, 4.46], [1.19, 9.32, 10.44], [5.19, 4.3, 9.43], [7.0, 6.94, 4.6], [8.28, 3.88, 10.51], [0.21, 2.65, 8.17], [3.67, 6.45, 11.06], [7.24, 9.71, 3.05], [1.03, 6.31, 4.15], [1.11, 9.33, 5.29], [10.6, 10.59, 7.88], [4.99, 6.71, 7.02], [7.3, 6.84, 1.12], [4.1, 6.6, 3.23], [10.03, 0.45, 4.29], [6.46, 1.74, 0.98], [2.42, 1.38, 6.19]]}}, "density": {"method": "The volume that VASP's r²SCAN+rVV10 gave after the learned potential's quench.", "known_error": "It was 4% from the measured density (root mean square) in 45 oxide glasses and dense films.", "g_per_cm3": 5.16}, "thermal_conductivity": {"method": "Calculated by the harmonic theory of Allen and Feldman, in r²SCAN+rVV10 without spin, by our plane-wave PAW DFT code. That relaxed the cell's atoms again at its volume, to 0.003 eV/Å, and found its force constants by perturbation theory, at 500 eV and Γ. They were interpolated to 4×4×4 wavevectors, with the long-ranged forces of the Born charges. A mode's diffusivity sums its couplings to the others by the heat flux, and we gave that sum's delta function a Gaussian's standard deviation of 1.1 meV, which is four spacings of the lower half of the modes. The modes have Bose–Einstein statistics, and the structure is frozen at every temperature. Anharmonicity, the long free paths of sound waves, any electrons' heat and a film's interfaces are left out.", "known_error": "It usually reads low, and it failed its check on films. For about 55 bulk oxide glasses at room temperature, it gave a median 0.8 of the measured value, and 0.65 to 1.1 for eight in ten. About a quarter of those were measured as diffusivities, which we multiplied by our own heat capacities. For 19 oxide and nitride films the median was 0.8 too, but that range was 0.5 to 1.6, and it predicted the changes between one laboratory's films no better than assuming none. In–Zn and In–Ga–Zn oxides read 0.45 to 0.75, and no oxide of Hf or Zr could be checked. Other temperatures are nearly unchecked, and the cold values can be much lower still, as Si₃N₄'s was at 100 K.", "at_300_k_w_per_m_k": 0.893, "along_x_y_and_z_at_300_k_w_per_m_k": [0.897, 0.89, 0.891], "by_temperature_w_per_m_k": {"100 K": 0.445, "150 K": 0.619, "200 K": 0.743, "250 K": 0.831, "300 K": 0.893, "400 K": 0.97, "500 K": 1.01, "600 K": 1.04}}, "dielectric_response": {"method": "Perturbation theory in r²SCAN+rVV10 by our DFT code, on a shifted 2×2×2 mesh, with the ions' part from the harmonic modes at Γ. One soft mode can dominate that part in a cell.", "known_error": "These weren't themselves checked against measurements. In 356 oxide cells both constants were a median 2% above those of a method in VASP, whose static constant erred by about 25% against measured oxides. That one was 1.6 to 1.8 times too high for five of nine films with much La or Zr, and only 0.4 to 0.6 of the four highest measured constants, those of Nb₂O₅, SrTa₂O₆, LaLuO₃ and a bismuth borate.", "electronic_dielectric_constant": 5.33, "static_dielectric_constant": 25.8, "mean_born_charges_e": {"Al": 2.7, "La": 4.44, "N": -3.19, "O": -2.62, "Sr": 2.62, "Zr": 4.88}}, "run_times": ["r²SCAN+rVV10 relaxation, perturbation theory with a field and Allen–Feldman sums in our DFT code (101 atoms): 581 s on 16 vCPUs (AMD EPYC)."]}